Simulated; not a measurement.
{"formula": "K2MgHf2Se6", "space_group": "C2/m", "property": "Bader charges", "method": {"name": "r²SCAN+rVV10, with Bader's analysis of the density", "program": "our DFT code", "known_error": "In our tests on over 100 crystals, our DFT code's and VASP's mean charges of an element differed by 0.01 e in the median, and by about 0.3 e at most, in perchlorates, where our DFT code's match a calculation with all the electrons."}, "notes": ["A Bader charge is not an oxidation state: in a salt it's usually smaller, and in an alloy it also counts how the atoms share the space.", "Our own script averages the atoms' charges, and gives any maximum of the density on a bond between two like atoms of a non-metal or metalloid to those atoms.", "The values leave out spin–orbit coupling.", "The remaining notes are on the crystal's structure and ground state.", "The gap in r²SCAN+rVV10 is typically 20 to 30% too narrow, by our tests.", "With spin–orbit coupling a gap in r²SCAN+rVV10 is usually too narrow, so it needn't be nearer the real one than the gap without."], "structure": {"cell": {"a": 6.705, "b": 11.631, "c": 8.008, "beta": 105.83}, "sites": [["K", "4g", 0, 0.1638, 0], ["Mg", "2c", 0, 0, 0.5], ["Hf", "4h", 0, 0.333, 0.5], ["Se", "4i", 0.2799, 0, 0.3034], ["Se", "8j", 0.2349, 0.1699, 0.696]], "relaxed_in": "r²SCAN+rVV10", "starting_structure": "a calculated one from the Alexandria database"}, "values": {"mean_charges_e": {"K": 0.81, "Mg": 1.69, "Hf": 2.14, "Se": -1.27}, "mean_basin_volumes_Å3": {"K": 21.7, "Mg": 6.1, "Hf": 13.2, "Se": 36.4}}, "ground_state": {"method": "r²SCAN+rVV10", "program": "our DFT code", "energy_above_hull_meV_per_atom": 0, "magnetic_order": "none"}, "run_times": {"this_property": ["Our DFT code, r²SCAN+rVV10 single point with Bader charges (11 atoms, 180 k-points): 33 s on 16 vCPUs (Intel Xeon)."]}}